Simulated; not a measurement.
{"material": "NbCrN on AlGaAs₂(110)", "family": "metallic compounds on III–V and II–VI semiconductors", "design": {"semiconductor": "AlGaAs2", "face": "(110)", "contact": "NbCrN"}, "name": "NbCrN on AlGaAs₂(110)", "semiconductor": "AlGaAs2", "semiconductor_face": "(110)", "contact": "NbCrN", "contact_structure": "relaxed from COD 1528599", "contact_space_group": "P4/nmm", "spin": "none, so any magnetic order is left out", "terminating_element": null, "segregated_element": null, "method": "Periodic cells of alternating semiconductor and contact, each with two interfaces and its own orientation of the contact, which takes the strain. The learned potential PET-MAD chose each cell's endings and arrangement. Our DFT code then relaxed all but the semiconductor's middle in r²SCAN (PAW, 480 eV). A barrier joins r²SCAN's Fermi level to the bulk's HSE06 band edges through the electrostatic potential in that middle, with spin–orbit coupling in the valence edge. It and the interface energy are means of the cell's two interfaces. The interface energy is against the bulk semiconductor and the strained contact, whose strain energy is the learned potential's, at the chemical potentials given, which are in the middle of any range that is left free, and against the pure element for any added atoms. That with no reservoir has each cell at the potentials that favour it least, of those that the two crystals allow with the difference between the two mixed elements held as given. A relaxation has settled once its forces are under 0.12 eV/Å and the next step promises under 0.03 eV, or once they are under 0.35 eV/Å and two steps have gained under 0.03 eV.", "check_against_measurements": {"summary": "This method failed its comparison with measurements on such contacts. Against 47 published barriers of cleanly laid contacts on III–V crystals, nearly all pure metals and two on an antimony-covered face, it was 0.30 eV off (root mean square), and 0.19 eV too low on average. The difference between two contacts on one crystal was 0.22 eV off, which is worse than the 0.17 eV of predicting none, though the difference between two semiconductors under one metal did beat that. These compounds, the ordered alloys and interface energies are unchecked. So these values are this method's, and aren't known to be a real contact's.", "properties": {}}, "notes": ["arsenic's chemical potential is against its layers as r²SCAN relaxed them, which lie much further apart than in grey arsenic", "every interface is clean and at 0 K; the search lets the outer 3 to 4 Å of each crystal mix, which for a reactive metal can take up most or all of the contact, as that may be only 11 Å thick", "the search is short and can miss the lowest arrangement, and the barriers have no image lowering or band bending", "the k-mesh is shifted to leave out the zone's centre, so states at a band's very edge aren't sampled; a negative barrier means that the Fermi level lies in the band, and its size is rough", "VASP supplied the band edges' small steps from the k-mesh to the true extrema, and the spin–orbit shift", "the two mixed elements' chemical potentials differ as the energies of formation of AlAs and GaAs do, or as nearly as the contact allows", "AlGaAs₂ is an ordered crystal, which stands for the alloy with equal parts", "a parent compound's calculated gap is 0.2 to 0.4 eV too narrow, so this crystal's is probably narrower than the real alloy's"], "electron_barrier_eV": 0.85, "hole_barrier_eV": 0.89, "hse06_band_gap_eV": 1.74, "interface_energy_J_per_m2": 0.44, "interface_energy_with_no_reservoir_J_per_m2": 2.07, "values_are": "means over the cells", "cells_without_a_result": 0, "barrier_standard_error_eV": 0.1, "barrier_standard_error_is": "from the 0.14 eV by which such a contact's cells usually scatter", "chemical_potentials_against_the_elements_eV": {"Al": -0.79, "Ga": -0.45, "As": -0.45, "Nb": -0.89, "Cr": -0.89, "N": -0.89}, "cells": [{"contact_face": "(001)", "contact_strains_percent": [0.1, -5.8], "area_angstrom2": 68.3, "formula": "Al21As45Cr32Ga24N48Nb48", "electron_barrier_eV": 0.76, "hole_barrier_eV": 0.98, "interface_energy_J_per_m2": 0.24, "k_mesh": [6, 2, 1], "largest_force_eV_per_angstrom": 0.111, "relaxation_settled": true, "thickest_mixed_layer_angstrom": 0.0, "contact_atoms": 128, "contact_atoms_over_3.6_angstrom_from_the_semiconductors": 96, "structure_from_the_learned_potential": {"lattice_angstrom": [[0.0, 5.667, 0.0], [-12.044, 0.0, 0.0], [-3.525, 1.398, 51.036]], "species": ["Nb", "Nb", "Nb", "Nb", "Nb", "Nb", "Nb", "Nb", "N", "N", "N", "N", "N", "N", "N", "N", "N", "N", "N", "N", "N", "N", "N", "Nb", "Nb", "N", "Nb", "Nb", "Nb", "Nb", "Nb", "Nb", "As", "As", "Ga", "Ga", "As", "Ga", "Al", "Al", "As", "As", "Al", "As", "As", "As", "As", "Ga", "Ga", "Ga", "Al", "Al", "Al", "As", "As", "As", "Ga", "As", "Ga", "As", "Ga", "As", "Al", "Al", "Al", "As", "As", "As", "Ga", "As", "Ga", "As", "Ga", "As", "Al", "Al", "Al", "As", "As", "As", "Ga", "As", "Ga", "As", "Ga", "As", "Al", "Al", "Al", "As", "As", "As", "Ga", "As", "Ga", "As", "Ga", "As", "As", "As", "As", "Al", "Al", "Al", "Ga", "Ga", "Ga", "As", "As", "As", "As", "Al", "As", "As", "Al", "Al", "Ga", "As", "Ga", "Ga", "As", "As", "Nb", "Nb", "Nb", "Nb", "Nb", "Nb", "N", "Nb", "Nb", "N", "N", "N", "N", "N", "N", "N", "N", "N", "N", "N", "N", "N", "N", "N", "Nb", "Nb", "Nb", "Nb", "Nb", "Nb", "Nb", "Nb", "Cr", "Cr", "Cr", "Cr", "Cr", "Cr", "Cr", "Cr", "Cr", "Cr", "Cr", "Cr", "Cr", "Cr", "Cr", "Cr", "Nb", "Nb", "Nb", "Nb", "Nb", "Nb", "Nb", "Nb", "N", "N", "N", "N", "N", "N", "N", "N", "N", "N", "N", "N", "N", "N", "N", "N", "Nb", "Nb", "Nb", "Nb", "Nb", "Nb", "Nb", "Nb", "Cr", "Cr", "Cr", "Cr", "Cr", "Cr", "Cr", "Cr", "Cr", "Cr", "Cr", "Cr", "Cr", "Cr", "Cr", "Cr"], "cartesian_positions_angstrom": [[-11.03, 0.662, -19.34], [-5.004, 0.662, -19.342], [-11.029, 3.494, -19.338], [-5.006, 3.494, -19.335], [-1.995, 3.462, -19.333], [-8.017, 0.632, -19.319], [-8.018, 3.53, -19.315], [-1.995, 0.689, -19.32], [-3.511, 2.078, -19.129], [-0.478, 2.078, -19.129], [-6.497, 4.912, -19.111], [-9.536, 4.912, -19.111], [-0.501, 4.906, -19.068], [-3.488, 4.906, -19.067], [-6.524, 2.082, -19.047], [-9.509, 2.082, -19.046], [-11.035, 0.665, -17.068], [-4.997, 0.667, -17.067], [-8.017, 0.598, -17.0], [-1.996, 0.733, -16.971], [-11.02, 3.494, -16.918], [-5.014, 3.491, -16.922], [-8.017, 3.592, -16.883], [-3.53, 4.884, -16.834], [-0.462, 4.883, -16.834], [-1.993, 3.392, -16.81], [-9.561, 2.096, -16.79], [-6.475, 2.094, -16.793], [-9.529, 4.982, -16.207], [-6.507, 4.982, -16.209], [-3.496, 2.005, -16.13], [-0.494, 2.002, -16.129], [-10.024, 1.457, -14.25], [-6.018, 1.453, -14.25], [-3.986, 5.43, -14.232], [-0.009, 5.435, -14.233], [-1.999, 1.604, -13.982], [-8.017, 5.335, -13.969], [-6.01, 2.769, -12.094], [-10.041, 2.772, -12.092], [-12.007, 4.278, -12.074], [-4.043, 4.277, -12.073], [-2.002, 2.931, -11.956], [-8.023, 4.15, -11.897], [-10.034, 1.41, -10.063], [-6.015, 1.409, -10.063], [-2.002, 1.419, -10.037], [-4.019, 5.671, -10.031], [-12.031, 5.672, -10.031], [-8.025, 5.67, -9.965], [-10.043, 2.828, -8.035], [-6.014, 2.828, -8.035], [-2.007, 2.826, -8.023], [-4.011, 4.237, -8.041], [-0.002, 4.237, -8.041], [-8.028, 4.225, -8.006], [-8.029, 0.0, -6.022], [-10.037, 1.422, -6.022], [-4.015, 0.0, -6.022], [-6.022, 1.422, -6.022], [0.0, 0.0, -6.022], [-2.007, 1.422, -6.022], [-10.037, 2.833, -4.015], [-6.022, 2.833, -4.015], [-2.007, 2.833, -4.015], [-8.029, 4.245, -4.015], [-4.015, 4.245, -4.015], [0.0, 4.245, -4.015], [-8.029, 0.0, -2.007], [-10.037, 1.422, -2.007], [-4.015, 0.0, -2.007], [-6.022, 1.422, -2.007], [0.0, 0.0, -2.007], [-2.007, 1.422, -2.007], [-10.037, 2.833, 0.0], [-6.022, 2.833, 0.0], [-2.007, 2.833, 0.0], [-8.029, 4.245, 0.0], [-4.015, 4.245, 0.0], [0.0, 4.245, 0.0], [-8.029, 0.0, 2.007], [-10.037, 1.422, 2.007], [-4.015, 0.0, 2.007], [-6.022, 1.422, 2.007], [0.0, 0.0, 2.007], [-2.007, 1.422, 2.007], [-10.037, 2.833, 4.015], [-6.022, 2.833, 4.015], [-2.007, 2.833, 4.015], [-8.029, 4.245, 4.015], [-4.015, 4.245, 4.015], [0.0, 4.245, 4.015], [-8.029, 0.0, 6.022], [-10.037, 1.422, 6.022], [-4.015, 0.0, 6.022], [-6.022, 1.422, 6.022], [0.0, 0.0, 6.022], [-2.007, 1.422, 6.022], [-4.018, 4.223, 8.005], [-8.035, 4.236, 8.041], [-12.045, 4.236, 8.041], [-10.041, 2.824, 8.023], [-2.004, 2.827, 8.034], [-6.032, 2.826, 8.034], [-4.019, 5.665, 9.966], [-8.028, 5.67, 10.031], [-0.011, 5.67, 10.033], [-10.041, 1.419, 10.038], [-6.028, 1.405, 10.06], [-2.009, 1.405, 10.06], [-4.021, 4.144, 11.897], [-10.043, 2.929, 11.96], [-8.002, 4.275, 12.074], [-0.04, 4.272, 12.074], [-6.038, 2.766, 12.088], [-2.006, 2.763, 12.089], [-4.018, 5.327, 13.972], [-10.046, 1.599, 13.985], [-8.04, 5.422, 14.235], [-12.035, 5.418, 14.235], [-6.022, 1.45, 14.25], [-2.021, 1.441, 14.247], [-8.536, 1.981, 16.126], [-11.539, 1.984, 16.13], [-5.529, 4.961, 16.207], [-2.506, 4.962, 16.207], [-2.474, 2.074, 16.795], [-5.558, 2.074, 16.799], [-10.036, 3.374, 16.81], [-8.502, 4.864, 16.836], [-11.574, 4.864, 16.838], [-4.014, 3.57, 16.883], [-1.012, 3.473, 16.92], [-7.018, 3.474, 16.922], [-10.037, 0.71, 16.97], [-4.015, 0.578, 17.003], [-0.996, 0.646, 17.068], [-7.034, 0.643, 17.069], [-2.523, 2.065, 19.048], [-5.509, 2.065, 19.049], [-8.545, 4.888, 19.069], [-11.531, 4.888, 19.069], [-5.535, 4.895, 19.113], [-2.496, 4.895, 19.114], [-8.522, 2.06, 19.132], [-11.554, 2.061, 19.132], [-10.039, 0.671, 19.328], [-4.016, 3.512, 19.322], [-4.016, 0.616, 19.326], [-10.038, 3.445, 19.341], [-1.005, 3.476, 19.342], [-7.028, 3.477, 19.343], [-1.003, 0.645, 19.348], [-7.03, 0.644, 19.348], [-8.537, 4.897, 21.122], [-5.52, 4.896, 21.151], [-2.509, 4.896, 21.151], [-11.537, 4.897, 21.122], [-8.529, 2.062, 21.16], [-5.513, 2.063, 21.111], [-2.517, 2.063, 21.111], [-11.544, 2.062, 21.16], [-7.024, 0.645, 22.416], [-4.014, 0.65, 22.41], [-1.004, 0.645, 22.417], [-10.036, 0.64, 22.416], [-7.024, 3.478, 22.415], [-4.013, 3.474, 22.407], [-1.004, 3.478, 22.415], [-10.036, 3.482, 22.414], [-8.532, 4.893, 24.17], [-5.521, 4.893, 24.166], [-2.509, 4.894, 24.166], [-11.542, 4.893, 24.171], [-8.531, 2.06, 24.17], [-5.52, 2.06, 24.166], [-2.51, 2.06, 24.167], [-11.544, 2.06, 24.17], [-7.025, 0.643, 24.494], [-4.014, 0.642, 24.489], [-1.004, 0.643, 24.494], [-10.037, 0.644, 24.494], [-7.025, 3.476, 24.493], [-4.014, 3.477, 24.488], [-1.003, 3.476, 24.493], [-10.037, 3.475, 24.493], [-8.532, 4.895, 26.546], [-5.52, 4.894, 26.546], [-2.509, 4.895, 26.545], [-11.543, 4.896, 26.551], [-8.532, 2.062, 26.545], [-5.52, 2.062, 26.544], [-2.51, 2.062, 26.544], [-11.543, 2.061, 26.55], [-7.026, 0.645, 26.871], [-4.015, 0.645, 26.871], [-1.005, 0.645, 26.875], [-10.037, 0.645, 26.876], [-7.027, 3.478, 26.872], [-4.014, 3.478, 26.872], [-1.004, 3.478, 26.875], [-10.038, 3.478, 26.876], [-8.532, 4.896, 28.625], [-5.52, 4.9, 28.625], [-2.508, 4.896, 28.624], [-11.542, 4.892, 28.632], [-8.532, 2.062, 28.624], [-5.52, 2.058, 28.623], [-2.508, 2.063, 28.623], [-11.542, 2.068, 28.63], [-7.019, 0.646, 29.917], [-4.02, 0.646, 29.916], [-1.003, 0.645, 29.889], [-10.036, 0.645, 29.889], [-7.027, 3.478, 29.88], [-4.011, 3.478, 29.88], [-0.996, 3.478, 29.927], [-10.044, 3.478, 29.927]]}, "structure_relaxed_in_r2scan": {"lattice_angstrom": [[0.0, 5.667, 0.0], [-12.044, 0.0, 0.0], [-3.52, 1.243, 50.896]], "species": ["Nb", "Nb", "Nb", "Nb", "Nb", "Nb", "Nb", "Nb", "N", "N", "N", "N", "N", "N", "N", "N", "N", "N", "N", "N", "N", "N", "N", "Nb", "Nb", "N", "Nb", "Nb", "Nb", "Nb", "Nb", "Nb", "As", "As", "Ga", "Ga", "As", "Ga", "Al", "Al", "As", "As", "Al", "As", "As", "As", "As", "Ga", "Ga", "Ga", "Al", "Al", "Al", "As", "As", "As", "Ga", "As", "Ga", "As", "Ga", "As", "Al", "Al", "Al", "As", "As", "As", "Ga", "As", "Ga", "As", "Ga", "As", "Al", "Al", "Al", "As", "As", "As", "Ga", "As", "Ga", "As", "Ga", "As", "Al", "Al", "Al", "As", "As", "As", "Ga", "As", "Ga", "As", "Ga", "As", "As", "As", "As", "Al", "Al", "Al", "Ga", "Ga", "Ga", "As", "As", "As", "As", "Al", "As", "As", "Al", "Al", "Ga", "As", "Ga", "Ga", "As", "As", "Nb", "Nb", "Nb", "Nb", "Nb", "Nb", "N", "Nb", "Nb", "N", "N", "N", "N", "N", "N", "N", "N", "N", "N", "N", "N", "N", "N", "N", "Nb", "Nb", "Nb", "Nb", "Nb", "Nb", "Nb", "Nb", "Cr", "Cr", "Cr", "Cr", "Cr", "Cr", "Cr", "Cr", "Cr", "Cr", "Cr", "Cr", "Cr", "Cr", "Cr", "Cr", "Nb", "Nb", "Nb", "Nb", "Nb", "Nb", "Nb", "Nb", "N", "N", "N", "N", "N", "N", "N", "N", "N", "N", "N", "N", "N", "N", "N", "N", "Nb", "Nb", "Nb", "Nb", "Nb", "Nb", "Nb", "Nb", "Cr", "Cr", "Cr", "Cr", "Cr", "Cr", "Cr", "Cr", "Cr", "Cr", "Cr", "Cr", "Cr", "Cr", "Cr", "Cr"], "cartesian_positions_angstrom": [[-11.025, 0.9, -19.264], [-5.024, 0.9, -19.263], [-11.019, 3.702, -19.26], [-5.029, 3.702, -19.26], [-2.002, 3.674, -19.254], [-8.024, 0.888, -19.267], [-8.024, 3.736, -19.274], [-2.002, 0.915, -19.276], [-3.523, 2.298, -19.092], [-0.482, 2.298, -19.093], [-6.514, 5.144, -18.943], [-9.534, 5.144, -18.944], [-0.507, 5.131, -19.03], [-3.498, 5.131, -19.029], [-6.535, 2.304, -19.01], [-9.513, 2.303, -19.011], [-11.074, 0.928, -16.987], [-4.976, 0.928, -16.986], [-8.025, 0.915, -16.93], [-2.002, 0.935, -16.917], [-11.035, 3.679, -16.95], [-5.013, 3.679, -16.949], [-8.025, 3.782, -17.063], [-3.53, 5.103, -16.815], [-0.474, 5.104, -16.815], [-2.002, 3.595, -16.85], [-9.52, 2.361, -16.459], [-6.529, 2.361, -16.459], [-9.525, 5.174, -16.436], [-6.524, 5.174, -16.437], [-3.489, 2.239, -16.049], [-0.516, 2.24, -16.049], [-10.292, 1.41, -14.21], [-5.758, 1.411, -14.209], [-3.906, 5.333, -14.186], [-0.101, 5.332, -14.186], [-2.002, 1.61, -13.966], [-8.024, 3.967, -14.553], [-6.01, 2.69, -12.079], [-10.042, 2.69, -12.079], [-12.008, 4.216, -12.007], [-4.044, 4.216, -12.007], [-2.004, 2.884, -11.916], [-8.026, 4.05, -12.082], [-10.037, 1.352, -10.039], [-6.017, 1.351, -10.039], [-2.005, 1.372, -9.999], [-4.021, 5.631, -10.009], [-12.033, 5.631, -10.009], [-8.027, 5.603, -10.11], [-10.022, 2.808, -8.047], [-6.034, 2.808, -8.047], [-2.006, 2.815, -8.021], [-4.018, 4.213, -8.014], [0.006, 4.213, -8.014], [-8.028, 4.233, -8.053], [-8.029, 0.0, -6.022], [-10.037, 1.422, -6.022], [-4.015, 0.0, -6.022], [-6.022, 1.422, -6.022], [0.0, 0.0, -6.022], [-2.007, 1.422, -6.022], [-10.037, 2.833, -4.015], [-6.022, 2.833, -4.015], [-2.007, 2.833, -4.015], [-8.029, 4.245, -4.015], [-4.015, 4.245, -4.015], [0.0, 4.245, -4.015], [-8.029, 0.0, -2.007], [-10.037, 1.422, -2.007], [-4.015, 0.0, -2.007], [-6.022, 1.422, -2.007], [0.0, 0.0, -2.007], [-2.007, 1.422, -2.007], [-10.037, 2.833, 0.0], [-6.022, 2.833, 0.0], [-2.007, 2.833, 0.0], [-8.029, 4.245, 0.0], [-4.015, 4.245, 0.0], [0.0, 4.245, 0.0], [-8.029, 0.0, 2.007], [-10.037, 1.422, 2.007], [-4.015, 0.0, 2.007], [-6.022, 1.422, 2.007], [0.0, 0.0, 2.007], [-2.007, 1.422, 2.007], [-10.037, 2.833, 4.015], [-6.022, 2.833, 4.015], [-2.007, 2.833, 4.015], [-8.029, 4.245, 4.015], [-4.015, 4.245, 4.015], [0.0, 4.245, 4.015], [-8.029, 0.0, 6.022], [-10.037, 1.422, 6.022], [-4.015, 0.0, 6.022], [-6.022, 1.422, 6.022], [0.0, 0.0, 6.022], [-2.007, 1.422, 6.022], [-4.015, 4.222, 8.056], [-8.025, 4.205, 8.017], [-12.049, 4.205, 8.017], [-10.037, 2.805, 8.029], [-2.02, 2.797, 8.055], [-6.01, 2.796, 8.055], [-4.016, 5.582, 10.12], [-8.023, 5.608, 10.023], [-0.008, 5.609, 10.023], [-10.038, 1.353, 10.006], [-6.027, 1.331, 10.048], [-2.005, 1.331, 10.048], [-4.016, 4.022, 12.104], [-10.038, 2.844, 11.937], [-8.001, 4.179, 12.02], [-0.031, 4.18, 12.02], [-6.031, 2.656, 12.097], [-2.001, 2.657, 12.097], [-4.017, 3.876, 14.578], [-10.038, 1.548, 13.972], [-8.126, 5.276, 14.21], [-11.952, 5.276, 14.21], [-6.266, 1.334, 14.219], [-1.765, 1.337, 14.22], [-8.552, 2.12, 16.066], [-11.526, 2.12, 16.066], [-5.516, 5.055, 16.466], [-2.517, 5.056, 16.466], [-2.52, 2.246, 16.481], [-5.515, 2.245, 16.48], [-10.039, 3.479, 16.868], [-8.513, 4.987, 16.836], [-11.565, 4.987, 16.836], [-4.017, 3.66, 17.088], [-1.001, 3.56, 16.969], [-7.033, 3.56, 16.969], [-10.039, 0.817, 16.938], [-4.017, 0.797, 16.95], [-0.97, 0.806, 17.002], [-7.064, 0.806, 17.002], [-2.528, 2.17, 19.039], [-5.506, 2.17, 19.038], [-8.545, 4.998, 19.054], [-11.533, 4.998, 19.054], [-5.527, 5.011, 18.97], [-2.507, 5.011, 18.971], [-8.52, 2.164, 19.117], [-11.559, 2.164, 19.117], [-10.039, 0.781, 19.302], [-4.017, 3.602, 19.298], [-4.017, 0.755, 19.293], [-10.039, 3.54, 19.28], [-1.02, 3.569, 19.284], [-7.014, 3.569, 19.284], [-1.016, 0.766, 19.287], [-7.019, 0.766, 19.286], [-8.534, 4.988, 21.07], [-5.527, 4.994, 21.068], [-2.507, 4.994, 21.068], [-11.544, 4.989, 21.071], [-8.529, 2.158, 21.119], [-5.518, 2.161, 21.092], [-2.516, 2.161, 21.092], [-11.549, 2.158, 21.12], [-7.023, 0.732, 22.359], [-4.017, 0.73, 22.353], [-1.011, 0.732, 22.36], [-10.039, 0.728, 22.363], [-7.024, 3.567, 22.358], [-4.017, 3.568, 22.356], [-1.011, 3.567, 22.359], [-10.04, 3.564, 22.361], [-8.534, 4.974, 24.108], [-5.522, 4.974, 24.106], [-2.512, 4.974, 24.106], [-11.545, 4.974, 24.109], [-8.534, 2.14, 24.114], [-5.522, 2.14, 24.109], [-2.512, 2.14, 24.11], [-11.544, 2.14, 24.114], [-7.028, 0.723, 24.44], [-4.017, 0.722, 24.436], [-1.006, 0.723, 24.441], [-10.04, 0.722, 24.444], [-7.028, 3.557, 24.437], [-4.017, 3.557, 24.436], [-1.006, 3.557, 24.44], [-10.04, 3.557, 24.441], [-8.534, 4.966, 26.483], [-5.522, 4.967, 26.481], [-2.512, 4.966, 26.482], [-11.545, 4.966, 26.484], [-8.534, 2.132, 26.486], [-5.522, 2.132, 26.479], [-2.512, 2.132, 26.483], [-11.545, 2.132, 26.489], [-7.028, 0.716, 26.814], [-4.017, 0.716, 26.814], [-1.006, 0.716, 26.816], [-10.04, 0.716, 26.817], [-7.028, 3.549, 26.809], [-4.017, 3.549, 26.808], [-1.006, 3.549, 26.813], [-10.04, 3.549, 26.813], [-8.539, 4.966, 28.564], [-5.523, 4.962, 28.562], [-2.506, 4.966, 28.563], [-11.545, 4.967, 28.564], [-8.538, 2.13, 28.564], [-5.522, 2.127, 28.559], [-2.507, 2.13, 28.563], [-11.545, 2.128, 28.569], [-7.028, 0.709, 29.853], [-4.018, 0.709, 29.853], [-1.01, 0.714, 29.854], [-10.036, 0.714, 29.855], [-7.033, 3.545, 29.804], [-4.013, 3.545, 29.803], [-1.002, 3.548, 29.831], [-10.044, 3.548, 29.832]]}}, {"contact_face": "(001)", "contact_strains_percent": [6.8, -5.8], "area_angstrom2": 91.0, "formula": "Al28As60Cr40Ga32N60Nb60", "electron_barrier_eV": 0.94, "hole_barrier_eV": 0.79, "interface_energy_J_per_m2": 0.65, "k_mesh": [6, 2, 1], "largest_force_eV_per_angstrom": 0.079, "relaxation_settled": true, "thickest_mixed_layer_angstrom": 0.0, "contact_atoms": 160, "contact_atoms_over_3.6_angstrom_from_the_semiconductors": 120, "structure_from_the_learned_potential": {"lattice_angstrom": [[0.0, 5.667, 0.0], [-16.059, 0.0, 0.0], [2.483, 1.406, 50.454]], "species": ["Nb", "Nb", "Nb", "Nb", "Nb", "Nb", "Nb", "Nb", "Nb", "Nb", "N", "N", "N", "N", "N", "N", "N", "N", "N", "N", "N", "N", "N", "N", "N", "Nb", "N", "N", "N", "N", "Nb", "Nb", "N", "Nb", "Nb", "Nb", "Nb", "Nb", "Nb", "Nb", "Ga", "Ga", "As", "As", "As", "Ga", "As", "Ga", "Al", "Al", "As", "As", "Al", "Al", "As", "As", "As", "As", "As", "As", "Ga", "Ga", "Ga", "Ga", "Al", "Al", "Al", "Al", "As", "As", "As", "As", "Ga", "As", "Ga", "As", "Ga", "As", "Ga", "As", "Al", "Al", "Al", "Al", "As", "As", "As", "As", "Ga", "As", "Ga", "As", "Ga", "As", "Ga", "As", "Al", "Al", "Al", "Al", "As", "As", "As", "As", "Ga", "As", "Ga", "As", "Ga", "As", "Ga", "As", "Al", "Al", "Al", "Al", "As", "As", "As", "As", "Ga", "As", "Ga", "As", "Ga", "As", "Ga", "As", "As", "As", "As", "As", "Al", "Al", "Al", "Al", "Ga", "Ga", "Ga", "Ga", "As", "As", "As", "As", "As", "As", "Al", "As", "Al", "As", "Al", "Al", "Ga", "As", "Ga", "As", "As", "Ga", "As", "Ga", "Nb", "Nb", "Nb", "Nb", "Nb", "Nb", "Nb", "N", "Nb", "N", "Nb", "N", "N", "N", "Nb", "N", "N", "N", "N", "N", "N", "N", "N", "N", "N", "N", "N", "N", "N", "N", "Nb", "Nb", "Nb", "Nb", "Nb", "Nb", "Nb", "Nb", "Nb", "Nb", "Cr", "Cr", "Cr", "Cr", "Cr", "Cr", "Cr", "Cr", "Cr", "Cr", "Cr", "Cr", "Cr", "Cr", "Cr", "Cr", "Cr", "Cr", "Cr", "Cr", "Nb", "Nb", "Nb", "Nb", "Nb", "Nb", "Nb", "Nb", "Nb", "Nb", "N", "N", "N", "N", "N", "N", "N", "N", "N", "N", "N", "N", "N", "N", "N", "N", "N", "N", "N", "N", "Nb", "Nb", "Nb", "Nb", "Nb", "Nb", "Nb", "Nb", "Nb", "Nb", "Cr", "Cr", "Cr", "Cr", "Cr", "Cr", "Cr", "Cr", "Cr", "Cr", "Cr", "Cr", "Cr", "Cr", "Cr", "Cr", "Cr", "Cr", "Cr", "Cr"], "cartesian_positions_angstrom": [[-7.218, 0.622, -19.142], [-0.835, 0.623, -19.144], [-10.466, 0.65, -19.146], [-13.653, 0.652, -19.147], [-4.028, 0.605, -19.124], [-0.836, 3.478, -19.113], [-7.217, 3.482, -19.113], [-10.466, 3.432, -19.122], [-13.653, 3.43, -19.122], [-4.028, 3.512, -19.095], [-12.06, 4.874, -18.977], [-12.058, 2.041, -18.992], [-8.854, 4.879, -18.934], [-15.26, 4.877, -18.937], [-2.439, 2.056, -18.924], [-5.616, 2.056, -18.924], [-2.419, 4.888, -18.915], [-5.632, 4.889, -18.919], [-8.829, 2.048, -18.887], [-15.284, 2.048, -18.882], [-0.835, 0.639, -16.952], [-7.218, 0.641, -16.946], [-10.497, 0.624, -16.916], [-13.618, 0.624, -16.914], [-4.029, 0.633, -16.887], [-12.055, 4.834, -16.832], [-10.51, 3.417, -16.799], [-7.193, 3.486, -16.79], [-13.607, 3.411, -16.8], [-0.856, 3.482, -16.79], [-8.758, 4.845, -16.787], [-15.357, 4.843, -16.788], [-4.03, 3.545, -16.775], [-2.372, 2.093, -16.753], [-5.677, 2.096, -16.75], [-8.978, 2.016, -16.609], [-15.141, 2.004, -16.564], [-2.464, 4.994, -16.211], [-5.607, 4.995, -16.192], [-12.062, 1.929, -16.056], [-16.005, 5.531, -14.212], [-8.058, 5.521, -14.207], [-2.068, 1.365, -14.181], [-5.951, 1.378, -14.175], [-10.018, 1.66, -14.113], [-12.037, 5.593, -14.129], [-14.047, 1.673, -14.095], [-4.017, 5.391, -13.948], [-1.998, 2.748, -12.076], [-6.03, 2.748, -12.064], [-0.032, 4.264, -12.087], [-7.991, 4.259, -12.079], [-10.023, 2.924, -12.03], [-14.053, 2.935, -12.019], [-12.036, 4.344, -12.029], [-4.012, 4.119, -11.918], [-10.013, 1.448, -10.058], [-14.065, 1.447, -10.057], [-1.997, 1.387, -10.046], [-6.024, 1.383, -10.04], [-16.056, 5.646, -10.045], [-8.026, 5.644, -10.041], [-12.038, 5.737, -10.014], [-4.01, 5.644, -9.986], [-6.028, 2.822, -8.034], [-2.0, 2.821, -8.036], [-10.036, 2.833, -8.029], [-14.051, 2.833, -8.028], [-12.043, 4.251, -8.044], [-16.056, 4.237, -8.031], [-8.03, 4.236, -8.029], [-4.013, 4.219, -8.002], [-12.044, 0.0, -6.022], [-14.051, 1.422, -6.022], [-8.029, 0.0, -6.022], [-10.037, 1.422, -6.022], [-4.015, 0.0, -6.022], [-6.022, 1.422, -6.022], [0.0, 0.0, -6.022], [-2.007, 1.422, -6.022], [-14.051, 2.833, -4.015], [-10.037, 2.833, -4.015], [-6.022, 2.833, -4.015], [-2.007, 2.833, -4.015], [-12.044, 4.245, -4.015], [-8.029, 4.245, -4.015], [-4.015, 4.245, -4.015], [0.0, 4.245, -4.015], [-12.044, 0.0, -2.007], [-14.051, 1.422, -2.007], [-8.029, 0.0, -2.007], [-10.037, 1.422, -2.007], [-4.015, 0.0, -2.007], [-6.022, 1.422, -2.007], [0.0, 0.0, -2.007], [-2.007, 1.422, -2.007], [-14.051, 2.833, 0.0], [-10.037, 2.833, 0.0], [-6.022, 2.833, 0.0], [-2.007, 2.833, 0.0], [-12.044, 4.245, 0.0], [-8.029, 4.245, 0.0], [-4.015, 4.245, 0.0], [0.0, 4.245, 0.0], [-12.044, 0.0, 2.007], [-14.051, 1.422, 2.007], [-8.029, 0.0, 2.007], [-10.037, 1.422, 2.007], [-4.015, 0.0, 2.007], [-6.022, 1.422, 2.007], [0.0, 0.0, 2.007], [-2.007, 1.422, 2.007], [-14.051, 2.833, 4.015], [-10.037, 2.833, 4.015], [-6.022, 2.833, 4.015], [-2.007, 2.833, 4.015], [-12.044, 4.245, 4.015], [-8.029, 4.245, 4.015], [-4.015, 4.245, 4.015], [0.0, 4.245, 4.015], [-12.044, 0.0, 6.022], [-14.051, 1.422, 6.022], [-8.029, 0.0, 6.022], [-10.037, 1.422, 6.022], [-4.015, 0.0, 6.022], [-6.022, 1.422, 6.022], [0.0, 0.0, 6.022], [-2.007, 1.422, 6.022], [-0.005, 4.22, 8.003], [-12.047, 4.234, 8.028], [-4.017, 4.24, 8.037], [-8.031, 4.252, 8.045], [-10.04, 2.834, 8.028], [-6.023, 2.836, 8.025], [-14.05, 2.821, 8.033], [-2.017, 2.822, 8.035], [-16.064, 5.64, 9.99], [-8.037, 5.74, 10.012], [-12.045, 5.638, 10.041], [-4.016, 5.651, 10.05], [-14.047, 1.376, 10.035], [-2.017, 1.39, 10.048], [-10.061, 1.446, 10.054], [-6.007, 1.451, 10.053], [-16.058, 4.115, 11.921], [-8.05, 4.342, 12.022], [-6.029, 2.95, 12.004], [-12.081, 4.247, 12.074], [-10.053, 2.906, 12.036], [-3.985, 4.273, 12.1], [-14.043, 2.738, 12.059], [-2.019, 2.752, 12.078], [-16.033, 5.381, 13.953], [-6.054, 1.68, 14.07], [-8.045, 5.572, 14.128], [-10.05, 1.645, 14.124], [-14.096, 1.364, 14.169], [-11.994, 5.492, 14.204], [-1.925, 1.363, 14.184], [-4.048, 5.545, 14.222], [-7.978, 1.922, 16.048], [-14.429, 4.984, 16.185], [-1.515, 4.982, 16.227], [-4.891, 1.971, 16.467], [-11.054, 2.016, 16.657], [-14.359, 2.081, 16.749], [-1.608, 2.084, 16.755], [-16.0, 3.533, 16.78], [-4.678, 4.83, 16.792], [-6.411, 3.394, 16.794], [-11.281, 4.835, 16.797], [-3.124, 3.466, 16.79], [-12.842, 3.477, 16.793], [-9.514, 3.411, 16.8], [-7.979, 4.825, 16.831], [-6.409, 0.615, 16.902], [-16.0, 0.624, 16.889], [-9.53, 0.612, 16.921], [-12.814, 0.628, 16.942], [-3.142, 0.63, 16.953], [-4.743, 2.039, 18.88], [-1.556, 4.88, 18.902], [-11.198, 2.039, 18.894], [-14.4, 4.881, 18.923], [-14.417, 2.049, 18.922], [-4.769, 4.869, 18.934], [-1.536, 2.049, 18.922], [-11.172, 4.87, 18.935], [-7.965, 2.032, 18.992], [-7.962, 4.865, 18.972], [-16.006, 3.503, 19.099], [-6.37, 3.419, 19.125], [-9.557, 3.424, 19.126], [-12.818, 3.476, 19.116], [-3.142, 3.467, 19.12], [-16.006, 0.598, 19.127], [-6.37, 0.646, 19.145], [-9.557, 0.641, 19.152], [-12.816, 0.612, 19.144], [-3.145, 0.618, 19.148], [-1.533, 2.048, 20.914], [-14.416, 2.049, 20.914], [-11.195, 2.045, 20.915], [-7.967, 2.041, 20.976], [-4.75, 2.044, 20.924], [-1.548, 4.878, 20.936], [-14.403, 4.878, 20.944], [-11.18, 4.875, 20.922], [-7.961, 4.872, 20.944], [-4.764, 4.875, 20.923], [-16.002, 3.457, 22.174], [-12.789, 3.457, 22.173], [-9.582, 3.459, 22.183], [-6.354, 3.459, 22.185], [-3.15, 3.458, 22.176], [-16.002, 0.632, 22.176], [-12.789, 0.628, 22.176], [-9.582, 0.621, 22.186], [-6.355, 0.621, 22.188], [-3.151, 0.627, 22.179], [-1.547, 2.04, 23.941], [-14.396, 2.04, 23.939], [-11.186, 2.039, 23.94], [-7.969, 2.038, 23.951], [-4.754, 2.039, 23.943], [-1.548, 4.874, 23.942], [-14.395, 4.874, 23.94], [-11.184, 4.873, 23.941], [-7.968, 4.872, 23.948], [-4.755, 4.873, 23.944], [-16.0, 3.457, 24.208], [-12.79, 3.457, 24.206], [-9.577, 3.455, 24.211], [-6.36, 3.455, 24.214], [-3.15, 3.457, 24.21], [-16.0, 0.623, 24.209], [-12.79, 0.623, 24.207], [-9.577, 0.622, 24.212], [-6.36, 0.622, 24.216], [-3.15, 0.623, 24.212], [-1.546, 2.042, 26.244], [-14.395, 2.042, 26.242], [-11.185, 2.042, 26.237], [-7.968, 2.042, 26.24], [-4.755, 2.042, 26.246], [-1.546, 4.877, 26.245], [-14.395, 4.876, 26.243], [-11.185, 4.874, 26.238], [-7.968, 4.874, 26.241], [-4.755, 4.876, 26.247], [-16.0, 3.459, 26.517], [-12.793, 3.458, 26.514], [-9.578, 3.457, 26.506], [-6.361, 3.458, 26.517], [-3.151, 3.459, 26.518], [-16.0, 0.626, 26.515], [-12.791, 0.625, 26.513], [-9.578, 0.624, 26.508], [-6.362, 0.625, 26.516], [-3.152, 0.626, 26.517], [-1.546, 2.05, 28.277], [-14.395, 2.046, 28.275], [-11.192, 2.039, 28.266], [-7.962, 2.04, 28.268], [-4.758, 2.046, 28.278], [-1.545, 4.875, 28.28], [-14.395, 4.876, 28.279], [-11.193, 4.878, 28.269], [-7.961, 4.877, 28.27], [-4.757, 4.876, 28.28], [-16.014, 3.463, 29.54], [-12.798, 3.459, 29.535], [-9.574, 3.456, 29.478], [-6.351, 3.459, 29.537], [-3.133, 3.463, 29.54], [-16.0, 0.626, 29.513], [-12.782, 0.623, 29.53], [-9.577, 0.62, 29.507], [-6.365, 0.623, 29.532], [-3.145, 0.626, 29.512]]}, "structure_relaxed_in_r2scan": {"lattice_angstrom": [[0.0, 5.667, 0.0], [-16.059, 0.0, 0.0], [2.458, 1.388, 50.255]], "species": ["Nb", "Nb", "Nb", "Nb", "Nb", "Nb", "Nb", "Nb", "Nb", "Nb", "N", "N", "N", "N", "N", "N", "N", "N", "N", "N", "N", "N", "N", "N", "N", "Nb", "N", "N", "N", "N", "Nb", "Nb", "N", "Nb", "Nb", "Nb", "Nb", "Nb", "Nb", "Nb", "Ga", "Ga", "As", "As", "As", "Ga", "As", "Ga", "Al", "Al", "As", "As", "Al", "Al", "As", "As", "As", "As", "As", "As", "Ga", "Ga", "Ga", "Ga", "Al", "Al", "Al", "Al", "As", "As", "As", "As", "Ga", "As", "Ga", "As", "Ga", "As", "Ga", "As", "Al", "Al", "Al", "Al", "As", "As", "As", "As", "Ga", "As", "Ga", "As", "Ga", "As", "Ga", "As", "Al", "Al", "Al", "Al", "As", "As", "As", "As", "Ga", "As", "Ga", "As", "Ga", "As", "Ga", "As", "Al", "Al", "Al", "Al", "As", "As", "As", "As", "Ga", "As", "Ga", "As", "Ga", "As", "Ga", "As", "As", "As", "As", "As", "Al", "Al", "Al", "Al", "Ga", "Ga", "Ga", "Ga", "As", "As", "As", "As", "As", "As", "Al", "As", "Al", "As", "Al", "Al", "Ga", "As", "Ga", "As", "As", "Ga", "As", "Ga", "Nb", "Nb", "Nb", "Nb", "Nb", "Nb", "Nb", "N", "Nb", "N", "Nb", "N", "N", "N", "Nb", "N", "N", "N", "N", "N", "N", "N", "N", "N", "N", "N", "N", "N", "N", "N", "Nb", "Nb", "Nb", "Nb", "Nb", "Nb", "Nb", "Nb", "Nb", "Nb", "Cr", "Cr", "Cr", "Cr", "Cr", "Cr", "Cr", "Cr", "Cr", "Cr", "Cr", "Cr", "Cr", "Cr", "Cr", "Cr", "Cr", "Cr", "Cr", "Cr", "Nb", "Nb", "Nb", "Nb", "Nb", "Nb", "Nb", "Nb", "Nb", "Nb", "N", "N", "N", "N", "N", "N", "N", "N", "N", "N", "N", "N", "N", "N", "N", "N", "N", "N", "N", "N", "Nb", "Nb", "Nb", "Nb", "Nb", "Nb", "Nb", "Nb", "Nb", "Nb", "Cr", "Cr", "Cr", "Cr", "Cr", "Cr", "Cr", "Cr", "Cr", "Cr", "Cr", "Cr", "Cr", "Cr", "Cr", "Cr", "Cr", "Cr", "Cr", "Cr"], "cartesian_positions_angstrom": [[-7.154, 0.679, -19.074], [-0.89, 0.683, -19.064], [-10.522, 0.707, -19.114], [-13.59, 0.706, -19.119], [-4.032, 0.685, -19.12], [-0.889, 3.542, -19.035], [-7.154, 3.548, -19.048], [-10.518, 3.502, -19.073], [-13.594, 3.503, -19.078], [-4.034, 3.551, -19.079], [-12.055, 4.936, -18.95], [-12.057, 2.102, -18.906], [-8.871, 4.937, -18.961], [-15.235, 4.938, -18.959], [-2.484, 2.115, -18.857], [-5.577, 2.114, -18.881], [-2.48, 4.952, -18.77], [-5.576, 4.952, -18.813], [-8.832, 2.105, -18.906], [-15.269, 2.104, -18.901], [-0.836, 0.695, -16.901], [-7.199, 0.685, -16.906], [-10.541, 0.703, -16.91], [-13.559, 0.7, -16.909], [-4.054, 0.699, -16.823], [-12.056, 4.893, -16.719], [-10.555, 3.479, -16.782], [-7.163, 3.562, -16.797], [-13.546, 3.48, -16.777], [-0.861, 3.545, -16.784], [-8.784, 4.903, -16.84], [-15.314, 4.901, -16.83], [-4.062, 3.552, -16.718], [-2.415, 2.156, -16.644], [-5.639, 2.153, -16.662], [-8.951, 2.104, -16.791], [-15.148, 2.106, -16.776], [-2.492, 5.009, -16.372], [-5.584, 5.02, -16.262], [-12.054, 2.009, -16.07], [-15.907, 5.527, -14.195], [-8.177, 5.533, -14.194], [-2.026, 1.291, -14.135], [-6.006, 1.308, -14.142], [-10.06, 1.696, -14.115], [-12.049, 5.646, -14.069], [-14.026, 1.702, -14.109], [-4.01, 5.393, -13.965], [-1.986, 2.742, -12.084], [-6.038, 2.75, -12.078], [-0.027, 4.257, -12.063], [-8.002, 4.259, -12.067], [-10.047, 2.932, -12.03], [-14.039, 2.935, -12.026], [-12.042, 4.359, -11.994], [-4.011, 4.104, -11.952], [-10.019, 1.454, -10.051], [-14.068, 1.452, -10.05], [-2.004, 1.387, -10.042], [-6.024, 1.386, -10.045], [-16.06, 5.651, -10.041], [-8.028, 5.652, -10.041], [-12.043, 5.745, -9.993], [-4.012, 5.633, -10.015], [-6.027, 2.825, -8.04], [-2.002, 2.825, -8.039], [-10.032, 2.841, -8.028], [-14.055, 2.84, -8.028], [-12.043, 4.257, -8.031], [-16.058, 4.247, -8.025], [-8.028, 4.247, -8.026], [-4.014, 4.23, -8.011], [-12.044, 0.0, -6.022], [-14.051, 1.422, -6.022], [-8.029, 0.0, -6.022], [-10.037, 1.422, -6.022], [-4.015, 0.0, -6.022], [-6.022, 1.422, -6.022], [0.0, 0.0, -6.022], [-2.007, 1.422, -6.022], [-14.051, 2.833, -4.015], [-10.037, 2.833, -4.015], [-6.022, 2.833, -4.015], [-2.007, 2.833, -4.015], [-12.044, 4.245, -4.015], [-8.029, 4.245, -4.015], [-4.015, 4.245, -4.015], [0.0, 4.245, -4.015], [-12.044, 0.0, -2.007], [-14.051, 1.422, -2.007], [-8.029, 0.0, -2.007], [-10.037, 1.422, -2.007], [-4.015, 0.0, -2.007], [-6.022, 1.422, -2.007], [0.0, 0.0, -2.007], [-2.007, 1.422, -2.007], [-14.051, 2.833, 0.0], [-10.037, 2.833, 0.0], [-6.022, 2.833, 0.0], [-2.007, 2.833, 0.0], [-12.044, 4.245, 0.0], [-8.029, 4.245, 0.0], [-4.015, 4.245, 0.0], [0.0, 4.245, 0.0], [-12.044, 0.0, 2.007], [-14.051, 1.422, 2.007], [-8.029, 0.0, 2.007], [-10.037, 1.422, 2.007], [-4.015, 0.0, 2.007], [-6.022, 1.422, 2.007], [0.0, 0.0, 2.007], [-2.007, 1.422, 2.007], [-14.051, 2.833, 4.015], [-10.037, 2.833, 4.015], [-6.022, 2.833, 4.015], [-2.007, 2.833, 4.015], [-12.044, 4.245, 4.015], [-8.029, 4.245, 4.015], [-4.015, 4.245, 4.015], [0.0, 4.245, 4.015], [-12.044, 0.0, 6.022], [-14.051, 1.422, 6.022], [-8.029, 0.0, 6.022], [-10.037, 1.422, 6.022], [-4.015, 0.0, 6.022], [-6.022, 1.422, 6.022], [0.0, 0.0, 6.022], [-2.007, 1.422, 6.022], [-0.002, 4.233, 8.011], [-12.047, 4.248, 8.027], [-4.016, 4.249, 8.024], [-8.032, 4.258, 8.03], [-10.043, 2.843, 8.028], [-6.019, 2.842, 8.028], [-14.049, 2.826, 8.04], [-2.014, 2.827, 8.038], [-16.066, 5.637, 10.017], [-8.033, 5.745, 9.993], [-12.046, 5.655, 10.041], [-4.015, 5.657, 10.039], [-14.052, 1.388, 10.045], [-2.012, 1.395, 10.04], [-10.056, 1.455, 10.052], [-6.01, 1.453, 10.047], [-16.067, 4.117, 11.959], [-8.038, 4.356, 11.992], [-6.037, 2.939, 12.022], [-12.07, 4.258, 12.067], [-10.029, 2.923, 12.038], [-3.995, 4.265, 12.056], [-14.043, 2.761, 12.072], [-2.034, 2.75, 12.086], [-16.073, 5.419, 13.972], [-6.055, 1.701, 14.103], [-8.013, 5.635, 14.07], [-10.013, 1.681, 14.124], [-14.049, 1.324, 14.143], [-11.896, 5.527, 14.192], [-1.989, 1.305, 14.12], [-4.16, 5.532, 14.195], [-7.994, 1.986, 16.076], [-14.439, 5.0, 16.186], [-1.473, 4.942, 16.547], [-4.908, 2.084, 16.751], [-11.106, 2.077, 16.8], [-14.402, 2.126, 16.667], [-1.574, 2.126, 16.642], [-15.918, 3.521, 16.722], [-4.758, 4.878, 16.817], [-6.511, 3.455, 16.777], [-11.27, 4.879, 16.846], [-3.168, 3.497, 16.763], [-12.893, 3.544, 16.798], [-9.498, 3.45, 16.792], [-7.99, 4.868, 16.718], [-6.498, 0.67, 16.908], [-15.939, 0.661, 16.833], [-9.514, 0.677, 16.912], [-12.857, 0.644, 16.915], [-3.167, 0.668, 16.903], [-4.796, 2.075, 18.895], [-1.506, 4.92, 18.77], [-11.22, 2.077, 18.912], [-14.458, 4.922, 18.854], [-14.451, 2.082, 18.901], [-4.82, 4.911, 18.953], [-1.495, 2.085, 18.851], [-11.177, 4.909, 18.962], [-7.986, 2.075, 18.908], [-7.991, 4.908, 18.949], [-15.985, 3.515, 19.084], [-6.453, 3.476, 19.085], [-9.527, 3.473, 19.075], [-12.892, 3.52, 19.057], [-3.121, 3.5, 19.023], [-15.994, 0.656, 19.124], [-6.457, 0.677, 19.125], [-9.523, 0.68, 19.113], [-12.892, 0.646, 19.087], [-3.116, 0.664, 19.06], [-1.538, 2.09, 20.845], [-14.435, 2.088, 20.882], [-11.209, 2.082, 20.853], [-7.989, 2.085, 20.917], [-4.783, 2.081, 20.856], [-1.535, 4.912, 20.836], [-14.442, 4.913, 20.891], [-11.205, 4.915, 20.87], [-7.988, 4.908, 20.915], [-4.775, 4.91, 20.865], [-16.022, 3.5, 22.095], [-12.815, 3.497, 22.094], [-9.604, 3.497, 22.102], [-6.371, 3.495, 22.108], [-3.162, 3.498, 22.072], [-16.022, 0.664, 22.101], [-12.815, 0.668, 22.103], [-9.596, 0.663, 22.111], [-6.376, 0.663, 22.116], [-3.16, 0.665, 22.081], [-1.55, 2.082, 23.835], [-14.435, 2.082, 23.857], [-11.198, 2.08, 23.854], [-7.983, 2.079, 23.861], [-4.782, 2.081, 23.855], [-1.552, 4.916, 23.834], [-14.434, 4.916, 23.858], [-11.2, 4.915, 23.856], [-7.983, 4.914, 23.858], [-4.782, 4.914, 23.854], [-16.024, 3.499, 24.123], [-12.821, 3.498, 24.105], [-9.584, 3.498, 24.111], [-6.389, 3.498, 24.124], [-3.16, 3.498, 24.088], [-16.023, 0.665, 24.127], [-12.821, 0.665, 24.109], [-9.584, 0.663, 24.116], [-6.388, 0.663, 24.129], [-3.161, 0.665, 24.092], [-1.565, 2.082, 26.13], [-14.429, 2.082, 26.163], [-11.195, 2.08, 26.131], [-7.999, 2.08, 26.14], [-4.766, 2.082, 26.153], [-1.565, 4.916, 26.134], [-14.428, 4.915, 26.168], [-11.196, 4.914, 26.137], [-7.999, 4.914, 26.146], [-4.766, 4.914, 26.158], [-16.039, 3.499, 26.421], [-12.805, 3.497, 26.401], [-9.598, 3.496, 26.396], [-6.388, 3.497, 26.407], [-3.153, 3.499, 26.404], [-16.037, 0.667, 26.422], [-12.806, 0.665, 26.402], [-9.598, 0.664, 26.399], [-6.387, 0.664, 26.408], [-3.155, 0.666, 26.404], [-1.568, 2.081, 28.158], [-14.426, 2.084, 28.172], [-11.208, 2.08, 28.141], [-7.989, 2.08, 28.147], [-4.767, 2.084, 28.161], [-1.568, 4.917, 28.164], [-14.425, 4.915, 28.181], [-11.215, 4.912, 28.151], [-7.982, 4.912, 28.156], [-4.768, 4.915, 28.17], [-16.05, 3.508, 29.405], [-12.813, 3.498, 29.405], [-9.598, 3.502, 29.341], [-6.378, 3.498, 29.406], [-3.145, 3.507, 29.39], [-16.054, 0.664, 29.408], [-12.815, 0.662, 29.391], [-9.598, 0.656, 29.342], [-6.38, 0.664, 29.39], [-3.141, 0.664, 29.385]]}}], "notes_on_the_results": {"notes": ["the search could add or remove atoms at the chemical potentials given, as if from a reservoir, and the interface energy includes what that gained; had the two crystals been their only source, with pure elements left over or the alloy's proportions shifted, the same cells would give 2.07 J/m², or less if those elements reacted in turn"]}, "run_times": ["structure search with the learned potential PET-MAD, 2 runs (218 to 280 atoms): 1,275 to 1,404 s each on 16 vCPUs (AMD EPYC).", "r²SCAN relaxation in our DFT code (218 atoms): 1,044 s on 16 vCPUs (AMD EPYC).", "r²SCAN single point in our DFT code (218 atoms): 789 s on 60 vCPUs (Intel Xeon).", "r²SCAN relaxation in our DFT code (280 atoms): 1,080 s on 60 vCPUs (Intel Xeon).", "r²SCAN single point in our DFT code (280 atoms): 425 s on 60 vCPUs (AMD EPYC)."]}